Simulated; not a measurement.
{"formula": "Na5InCl6", "space_group": "C2/m", "property": "Bader charges", "method": {"name": "r²SCAN+rVV10, with Bader's analysis of the density", "program": "our DFT code", "known_error": "In our tests on over 100 crystals, our DFT code's and VASP's mean charges of an element differed by 0.01 e in the median, and by about 0.3 e at most, in perchlorates, where our DFT code's match a calculation with all the electrons."}, "notes": ["A Bader charge is not an oxidation state: in a salt it's usually smaller, and in an alloy it also counts how the atoms share the space.", "Our own script averages the atoms' charges, and gives any maximum of the density on a bond between two like atoms of a non-metal or metalloid to those atoms.", "The remaining notes are on the crystal's structure and ground state.", "The gap of a halide in r²SCAN+rVV10 is typically 25 to 35% too narrow, by our tests."], "values": {"mean_charges_e": {"Na": 0.88, "In": 0.76, "Cl": -0.86}, "mean_basin_volumes_Å3": {"Na": 9.3, "In": 27.8, "Cl": 34.5}}, "structure": {"cell": {"a": 7.039, "b": 12.16, "c": 6.996, "beta": 109.82}, "sites": [["Na", "2a", 0, 0, 0], ["Na", "4g", 0, 0.3384, 0], ["Na", "4h", 0, 0.168, 0.5], ["In", "2d", 0, 0.5, 0.5], ["Cl", "4i", 0.2329, 0, 0.7659], ["Cl", "8j", 0.2333, 0.1787, 0.2403]], "relaxed_in": "r²SCAN+rVV10", "starting_structure": "a calculated one from the Alexandria database"}, "ground_state": {"method": "r²SCAN+rVV10", "program": "our DFT code", "energy_above_hull_meV_per_atom": 42, "magnetic_order": "none"}, "run_times": {"this_property": ["Our DFT code, r²SCAN+rVV10 single point with Bader charges (12 atoms, 135 k-points): 11 s on 16 vCPUs (Intel Xeon)."]}}